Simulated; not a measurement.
{"formula": "Ca3MoN4", "space_group": "Pmn2_1", "property": "orbital make-up of the electronic states", "method": {"name": "r²SCAN, with Löwdin's projections of the states", "program": "our DFT code", "known_error": "In our tests on 61 crystals, our DFT code and VASP agreed within 0.05 eV on a centre and 1 point on a share nine times in ten, but another choice of orbitals often changes a share by 10 to 60% of itself, and typically moves a centre by 0.1 eV, or by 0.3 for an early metal's d and 0.7 for a metal's p."}, "notes": ["Our DFT code projects the states on free atoms' orbitals, made orthogonal by Löwdin's method, and our own script averages over energy, so counts and shares are approximate.", "A shell's centre is the mean energy of the middle 80% of its filled states, over all its element's atoms, and its marks are the means around their 10% and 90% points. Its count includes its share of the bonds, so a formally empty shell has one too.", "What a shell has below the lowest energy that is counted, as in the 2s bands of N, O and F, is left out, so its count can be short.", "Energies are from the valence-band top, and states are counted down to −12 eV. A shell may have gaps between its marks, so its centre is a mean and needn't be a level. Weight in a distant band can pull a mark far out, and the centre too.", "The shares of the highest filled and the lowest empty state are means over any states that are degenerate with them. Those within 0.3 eV can differ, since a flatter band nearby can outweigh that state.", "The rest of the states lies in shells that aren't named, such as most elements' outer s, or in no orbital, as between the atoms. Most metals' empty p shells aren't projected on, so their neighbours' counts and shares take in part of that weight.", "The empty d shell of Ca is projected on for the shares, and not for the counts.", "The d shell of Ca is wide enough to take in part of the neighbours' states, so its weight in the filled states can be too high.", "The remaining notes are on the crystal's structure and ground state.", "The gap in r²SCAN is typically 20 to 30% too narrow, by our tests."], "values": {"filled_shells": {"Mo 4d": {"electrons_per_atom": 3.8, "centre_eV": -3.09, "lower_mark_eV": -3.5, "upper_mark_eV": -2.6}, "N 2p": {"electrons_per_atom": 4.4, "centre_eV": -1.56, "lower_mark_eV": -3.3, "upper_mark_eV": -0.3}}, "shares_within_0.3_eV_of_the_valence_band_top_percent": {"N 2p": 87, "Ca 3d": 9, "the rest": 3}, "shares_within_0.3_eV_of_the_conduction_band_bottom_percent": {"Ca 3d": 34, "Mo 4d": 33, "N 2p": 14, "the rest": 19}, "shares_of_the_highest_filled_state_percent": {"N 2p": 88, "Ca 3d": 9, "the rest": 2}, "shares_of_the_lowest_empty_state_percent": {"Ca 3d": 57, "Mo 4d": 25, "N 2p": 12, "the rest": 6}}, "structure": {"cell": {"a": 7.644, "b": 6.61, "c": 5.173}, "sites": [["Ca", "2a", 0, 0.1512, 0], ["Ca", "4b", 0.2436, 0.3276, 0.5], ["Mo", "2a", 0, 0.8241, 0.4552], ["N", "2a", 0, 0.1041, 0.5291], ["N", "2a", 0, 0.8205, 0.1031], ["N", "4b", 0.2113, 0.6876, 0.5335]], "relaxed_in": "r²SCAN", "starting_structure": "a calculated one from the Open Quantum Materials Database"}, "ground_state": {"method": "r²SCAN", "program": "our DFT code", "energy_above_hull_meV_per_atom": 0, "magnetic_order": "none"}, "run_times": {"this_property": ["Our DFT code, r²SCAN single point with density of states, 2 runs (16 atoms, 80 k-points, 792-point k-mesh for the density of states): 35 to 44 s each on 16 vCPUs (AMD EPYC).", "Of these, the runs added for the analysis of the shells (methods run: r²SCAN) used 9.3 vCPU-minutes.", "Of these, the runs added for the analysis of the band edges (methods run: r²SCAN) used 12 vCPU-minutes.", "A calculation may also rest on runs that weren't added for it."]}}